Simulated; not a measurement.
{"formula": "RaMnOsO6", "space_group": "C2", "property": "electric field gradients and quadrupole couplings", "method": {"name": "r²SCAN+U (U = 1.7 eV on Mn)", "program": "dft", "known_error": "These runs use the DFT code's usual PAW data, as the ground state did."}, "notes": ["The gradients are for atoms at rest. Vzz is the tensor's principal value of largest size. A coupling is the size of eQVzz/h, for the isotope's tabulated quadrupole moment Q (Stone, IAEA, INDC(NDS)-0833, 2021). A site's number counts its element's sites in the structure's order.", "Spin–orbit coupling is left out, which can move the gradients at and beside Os. In our tests it moved some heavy elements' by next to nothing, and Bi's in Bi₂Se₃ by over half.", "We haven't compared a gradient at Ra and Os with measurement, so the known error doesn't cover it.", "The gradients are those of the magnetic state, whose order, uneven filling of the orbitals or slight distortion can give a site a gradient or an asymmetry that the structure's symmetry forbids. Where it makes a site's atoms differ, the largest is given. An NQR line leaves out the hyperfine field of that order, which would split it.", "The gradient at Os depends on how its open d shell is filled, which spin–orbit coupling, left out here, can change. In our tests on four salts of Fe with nearly degenerate d orbitals, the splittings were mostly 1.6 to 3 times too large.", "The remaining notes are on the crystal's structure and ground state.", "Nearly all the compounds of Ra from which the hull is built are copies of like elements' compounds, so a missing competing phase is likelier than usual.", "The magnetic orders were compared without spin–orbit coupling, which is strong on Os, and can change which is lowest.", "r²SCAN+U can choose the wrong magnetic order, or give one to a crystal that really has none."], "caution": "Some of these results are doubtful; see the notes after them.", "structure": {"cell": {"a": 5.2, "b": 8.799, "c": 5.881, "beta": 91.26}, "sites": [["Ra", "2a", 0, 0, 0], ["Mn", "2b", 0, 0.6713, 0.5], ["Os", "2b", 0, 0.332, 0.5], ["O", "4c", 0.1108, 0.5048, 0.6788], ["O", "4c", 0.1949, 0.8077, 0.6817], ["O", "4c", 0.2036, 0.203, 0.6843]], "relaxed_in": "r²SCAN+U (U = 1.7 eV on Mn)", "starting_structure": "a guess, made by putting other elements into another crystal's structure, with its cell estimated from like compounds, by learned potentials and a fit to DFT's volumes"}, "values": {"sites": {"Ra": {"Vzz_1e21_V_per_m2": -28.1, "asymmetry": 0.14}, "Mn": {"Vzz_1e21_V_per_m2": 3.59, "asymmetry": 0.4, "isotope": "55Mn", "quadrupole_coupling_size_MHz": 28.7, "highest_NQR_line_MHz": 8.35}, "Os": {"Vzz_1e21_V_per_m2": -19.3, "asymmetry": 0.19, "Vzz_axis": "at 77° to its shortest bond (to O)", "isotope": "189Os", "quadrupole_coupling_size_MHz": 400, "highest_NQR_line_MHz": 201}, "O1": {"Vzz_1e21_V_per_m2": -4.79, "asymmetry": 0.86, "isotope": "17O", "quadrupole_coupling_size_MHz": 2.97, "highest_NQR_line_MHz": 0.802}, "O2": {"Vzz_1e21_V_per_m2": 4.33, "asymmetry": 0.96, "isotope": "17O", "quadrupole_coupling_size_MHz": 2.68, "highest_NQR_line_MHz": 0.714}, "O3": {"Vzz_1e21_V_per_m2": 3.88, "asymmetry": 0.75, "isotope": "17O", "quadrupole_coupling_size_MHz": 2.4, "highest_NQR_line_MHz": 0.662}}}, "ground_state": {"method": "r²SCAN+U", "program": "dft", "energy_above_hull_meV_per_atom": 0, "magnetic_order": "antiferromagnetic", "kind_of_order_is_decided_in_this_method": false}, "notes_on_the_results": {"notes": ["By Löwdin's projections in the DFT code, Os's d orbitals hold 5.59 electrons, and dxy + dx²−y² − (dxz + dyz)/2 − dz² is −0.31, with z along the axis of Vzz. These counts move charge from anions to cations, so they compare only between sites with like neighbours, and to about 0.03 electron. A positive imbalance makes Vzz more positive, but uneven p orbitals, which aren't counted, often outweigh it.", "Where the asymmetry is near 1, Vzz's sign and axis say little.", "The remaining notes are on the crystal's structure and ground state.", "The crystal's relaxation began in space group P1 with 9 atoms in the primitive cell, and ended within 0.03 Å of the higher symmetry of space group C2.", "The magnetic order is undecided, since the lowest states are too close to rank with confidence.", "The gap depends on the order: in r²SCAN+U and on the same k-points, another state, with a net moment of 1.0 μB per formula unit, has a gap that is 0.13 eV narrower.", "The electrons with a U may settle in several states, and this is the lowest that a search found in this cell.", "The crystal has moments on Os, which has no U, and in our tests on such compounds the gap in r²SCAN+U was typically a third of HSE06's."]}, "run_times": {"this_property": ["r²SCAN+U single point with electric field gradients (18 atoms, 168 k-points, spin-polarised): 32 s on 16 vCPUs (Intel Xeon).", "r²SCAN+U single point (18 atoms, 168 k-points, spin-polarised): 2.3 min on 16 vCPUs (Intel Xeon).", "Together these used 45 vCPU-minutes."]}}